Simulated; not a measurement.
{"formula": "Al7BN8", "space_group": "Cm", "property": "point defect", "of": {"defect": "As on Al's site", "site": ["Al", "4b", 0.3422, 0.2446, 0.1726]}, "method": {"name": "r²SCAN supercell at one k-point, searched from several starting structures in PBEsol, corrected for its size, and set against HSE06's band edges, with the energies of the states that are stable or nearly so from a larger supercell of 240 atoms", "program": "VASP 6.6.1, with our DFT code for the band edges and the permittivity, and pydefect 0.10.1 for the correction", "known_error": "This sort of defect wasn't checked systematically, but donors' levels deeper than 0.1 eV were 0.4 eV from measured ones on average, and anion vacancies' 0.6 eV; formation energies were 0.5 eV off for Schottky and Frenkel pairs, nearly all in halides, and a like calculation of neutral oxygen vacancies was 0.8 eV off; those tests had no larger supercell."}, "notes": ["Only the nearest neighbours are listed, so longer bonds may be left out. An element's sites are numbered in the order in which the structure lists them. HSE06 often makes so wide a gap too narrow, by a few tenths of an eV or, in the widest, by over 2 eV, so levels may lie further from one edge or both than is given, and one just inside the true gap may be missed. The edges' error also passes into the formation energies of charged states, and of those with a shallow or localised carrier.", "The remaining notes are on the crystal's structure and ground state.", "The gap in r²SCAN is typically 20 to 30% too narrow, by our tests."], "caution": "Some of these results are doubtful; see the notes after them.", "structure": {"cell": {"a": 9.765, "b": 6.091, "c": 7.182, "beta": 132.7}, "sites": [["Al", "2a", 0, 0, 0], ["Al", "2a", 0.0951, 0, 0.6771], ["Al", "2a", 0.5158, 0, 0.004], ["Al", "4b", 0.2637, 0.2519, 0.5113], ["Al", "4b", 0.3422, 0.2446, 0.1726], ["B", "2a", 0.5887, 0, 0.6741], ["N", "2a", 0.3235, 0, 0.0039], ["N", "2a", 0.4203, 0, 0.6709], ["N", "2a", 0.7938, 0, 0.9766], ["N", "2a", 0.9055, 0, 0.6749], ["N", "4b", 0.0727, 0.2707, 0.5221], ["N", "4b", 0.1504, 0.2458, 0.1743]], "relaxed_in": "r²SCAN", "starting_structure": "an ordered model of a disordered alloy, made by putting other elements into a structure from the Materials Project or the Crystallography Open Database and relaxing it with the learned potential PET-OMat"}, "values": {"host_band_gap_eV": 5.09, "stable_charges": [2, 0, -2], "further_charges_may_be_stable": true, "transition_levels": [{"charges": "+2/0", "above_valence_band_eV": 3.16, "below_conduction_band_eV": 1.93}, {"charges": "0/-2", "above_valence_band_eV": 4.33, "below_conduction_band_eV": 0.76}], "formation_energy_with_fermi_level_at_valence_band_top_eV": {"+2": -2.54, "+1": 0.88, "0": 3.78, "-1": 8.22, "-2": 12.43}, "formation_energy_with_fermi_level_in_mid_gap_eV": 2.54, "growth_for_these_energies": {"favours_the_defect": "most", "chemical_potentials_from_elements_at_0_K_eV": {"As": 0.0, "Al": -2.23}, "in_equilibrium_with": ["the phases into which the crystal would decompose, in its place", "elemental As", "N₂ gas at 1000 K and 1 bar", "solid AlN from the Materials Project"]}, "capture_of_a_carrier": {"charge_before": 0, "captures": "hole", "zero_phonon_line_eV": 2.89, "relaxation_energy_eV": 0.97, "mean_phonon_energy_meV": 76, "huang_rhys_factor": 12.9, "classical_barrier_to_nonradiative_capture_eV": 0.95, "emission_peak_if_radiative_eV": 1.92, "emission_width_at_300_K_eV": 0.67}}, "ground_state": {"method": "r²SCAN", "program": "our DFT code", "energy_above_hull_meV_per_atom": 136, "magnetic_order": "none"}, "notes_on_the_results": {"notes": ["Charges from +2 to −4 were calculated, in a supercell of 96 atoms whose images lie 9.8 Å apart. There, at one mean-value k-point, away from Γ, VASP relaxed 99 defect structures with PBEsol, and then, with r²SCAN, the best at each charge that the defect held. A relaxation stops, often at its first step in the second functional, once it is predicted to gain under 4 meV more in the first or 8 meV in the second, and that gain is counted. One that runs out of steps may have up to 50 meV left. The size correction (after Kumagai and Oba) uses a static permittivity of 8.9 to 9.6 by axis. Each of three sites of Al had its own search through the charges. The numbers here are for the site Al5, on which the defect costs least in r²SCAN, to within 0.05 eV, at a charge of 0. Of the five sites that Al has, only three were calculated.", "Aligned by the mean electrostatic potential, HSE06's valence-band top lies 0.67 eV below r²SCAN's, and its conduction-band bottom 0.06 eV above r²SCAN's, whose gap is 4.35 eV with the supercell's settings. Unless it is said below, a deep level stays put while those edges move, so its depth changes by that edge's shift.", "With r²SCAN, VASP also relaxed the states that are stable or nearly so in a larger supercell, of 240 atoms whose images lie 14.4 Å apart, and corrected them likewise. That changed their energies by −0.06 eV at +2, −0.02 eV at +1, −0.03 eV at 0, −0.02 eV at −1, +0.07 eV at −2, −0.04 eV at −3 and −0.78 eV at −4. The results include those changes, while the structures, the relaxation that follows a capture and any other state's energy are the first cell's. Counting from the valence-band top, the first cell alone gave (+2/0) at 3.14 eV; (0/−2) at 4.28 eV; (−2/−3) at 4.92 eV. Not all of that is settled. A still larger cell might move (−2/−4) by up to as much again, either way.", "The level (+2/0) takes more than one electron at once (negative U), and there the charge +1 lies 0.27 eV higher. The level (0/−2) takes more than one electron at once (negative U), and there the charge −1 lies 0.12 eV higher.", "At a charge of +2, it has 4 N at 1.78 to 1.83 Å, where Al had 4 N at 1.85 to 1.93 Å. At a charge of 0, it has 4 N at 1.92 to 2.10 Å, where Al had 4 N at 1.85 to 1.93 Å, and lies 0.3 Å off the site. At a charge of −2, it has 3 N at 2.04 to 2.11 Å, where Al had 4 N at 1.85 to 1.93 Å (of which 1 N is now 2.90 Å away), and lies 0.5 Å off the site, and one N atom has moved 0.7 Å away from the defect's site. At a charge of −4, it has 2 N at 2.18 Å and 4 Al at 2.48 to 2.60 Å, where Al had 4 N at 1.85 to 1.93 Å (of which 2 N are now 2.80 to 2.93 Å away), and lies 0.7 Å off the site.", "These energies put the crystal 136 meV per atom above its competing phases of other formulas, so it is taken as level with them, which narrows the chemical potentials' range or fixes them.", "At a charge of 0 the defect can capture a hole from the valence-band top, which frees 2.89 eV. The atoms then move, by 1.8 amu^½ Å in mass-weighted distance, and give 0.97 eV to phonons, so the emission peaks at 1.92 eV. Of that relaxation, 0.23 eV is the correction for the cell's size, mostly for the ions' polarisation beyond it. The motion and its forces are only those within the cell. By the forces that set off that motion, the phonons' mean energy is 76 meV, and so the Huang–Rhys factor is 13. That makes the band 0.64 eV wide at half its height in the cold, and 0.67 eV at 300 K. The two states' parabolas cross 0.95 eV up, which is the classical barrier to capture without light. Any error in HSE06's gap passes into these energies. This capture is at the level (+1/0), 2.89 eV above the valence-band top and 2.19 eV below the conduction-band bottom. That isn't among the levels above, since the state at a charge of +1 misses being stable by 0.27 eV where it comes nearest. In that state, with one unpaired electron and 81% of the atoms' spin on two N and one As, it has 4 N at 1.87 to 2.04 Å, where Al had 4 N at 1.85 to 1.93 Å. Stiff modes rule the phonons' mean energy, so the Huang–Rhys factor is a lower bound. In our tests in GaN, this method's emission peaks were 0.15 to 0.9 eV too low.", "The levels on the other sites are only for information, and are from r²SCAN's energies in the first supercell, counted from HSE06's valence-band top. On Al4 it costs 0.12 eV less in mid-gap, and has (+2/0) at 3.34 eV; (0/−1) at 4.44 eV; (−1/−2) at 4.67 eV. On Al3 it costs 0.47 eV more in mid-gap, and has (+2/0) at 3.07 eV; (0/−2) at 4.81 eV.", "At a charge of −4, but for the move of the conduction-band bottom to HSE06's, electrons are bound hardly more deeply than in the perfect crystal, if at all, and may lie on the host. So that charge isn't counted. Whether a charge more negative than −2 is stable isn't known, since that turns on an energy that this method can't give.", "These numbers aren't settled, and are only for information. With the Fermi level at the valence-band top, the formation energy came out at 17.23 eV at a charge of −3 and 21.61 eV at −4. Counted from the valence-band top, the runs put the level (−2/−4) at 4.59 eV.", "N₂ is taken as no richer than at 1000 K and 1 bar, and all else is at 0 K. With the Fermi level less than 1.27 eV above the valence-band top its energy is below zero, so it would form until it had pushed the Fermi level back. No growth is in equilibrium with so unstable a crystal. Its own atoms' chemical potentials are on average 0.14 eV higher than those that are used, and one element's may be many times that, which would shift the formation energies, but not the levels.", "This defect has no settled list of stable charges in HSE06 or DD-RSH-CAM, so the functionals aren't compared on those, or on whether it has donor or acceptor levels. Of the levels that can be compared, (+2/0) differs most: r²SCAN, HSE06 and DD-RSH-CAM put it 62%, 61% and 65% of the way up their gaps, and differ by 4% of the gap. Levels that aren't settled in HSE06 or DD-RSH-CAM are left out of this comparison, and the functionals may differ more on those. These results aren't independent: each hybrid starts from r²SCAN's structures and spins and tries no other charge, and r²SCAN takes HSE06's band edges.", "Across a series of dopants on Al's site in this crystal, r²SCAN, HSE06 and DD-RSH-CAM agree on the trend of the levels that all three give as values. Among 6 dopants, 19 pairs of those levels have the same charges and lie at least 5% of the gap apart in some functional, and all three put 19 of these pairs in the same order. That leaves out any level that one of them doesn't settle, on which they may agree less. On whether a dopant can turn positive, negative, both or neither anywhere in the gap, they agree for 6 of the 6 whose stable charges all three give."]}, "run_times": {"this_property": ["Our DFT code, r²SCAN single point (16 atoms, 4×4×4 k-mesh): 10 s on 4 vCPUs (AMD EPYC).", "Our DFT code, HSE06 single point (16 atoms, 32 k-points): 18 s on 16 vCPUs (AMD EPYC).", "Our DFT code, r²SCAN single point with band energies (16 atoms, 108 k-points, bands at 4 k-points): 11 s on 4 vCPUs (AMD EPYC).", "Our DFT code, r²SCAN DFPT Γ-point phonons, permittivity and Born charges with their ground state (16 atoms, 4×4×4 k-mesh, further k-points of its own for the field's response): 24 s on 16 vCPUs (AMD EPYC).", "pydefect, finite-size charge corrections, 98 runs: 1 to 4 s each on 4 vCPUs, summing to 3.8 min.", "Its runs, timed or not, include those on the perfect crystal, and any on an element, but not those behind its hull of competing phases."]}}